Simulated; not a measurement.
{"formula": "KPbAlCl6", "space_group": "P312", "property": "spin–orbit splittings at the band edges", "method": {"name": "r²SCAN with spin–orbit coupling", "program": "dft", "known_error": "In our tests on 11 semiconductors with no atom heavier than tellurium, r²SCAN's split-off energies were typically 5% under the measured ones (in Carrier and Wei, arXiv:cond-mat/0403409), while its gaps are usually too narrow, and its spin splittings have had only one test against measurement (Sakano et al., arXiv:1205.3005)."}, "notes": ["The bands, and so the gap, were made self-consistent with spin–orbit coupling, with no atom moved.", "The ground state's gap with the coupling is from another run, whose band edges were sought in another way.", "Coordinates of k are in the reciprocal axes of the conventional cell.", "The remaining notes are on the crystal's structure and ground state.", "Without spin–orbit coupling, the gap in r²SCAN+rVV10 of a halide of Tl or Pb is typically about 10% too narrow.", "With spin–orbit coupling a gap in r²SCAN+rVV10 is usually too narrow, so it needn't be nearer the real one than the gap without."], "values": {"r²SCAN_gap_without_the_coupling_eV": 4.38, "r²SCAN_gap_with_the_coupling_eV": 3.86, "valence_top_at": "near k = (0.33, 0.33, 0.25)", "conduction_bottom_at": "A", "valence_spin_splitting_meV": 30, "conduction_spin_splitting_meV": 0, "conduction_spin_splitting_coefficient_α_eV_Å": 0.08}, "structure": {"cell": {"a": 6.918, "c": 6.272}, "sites": [["K", "1a", 0, 0, 0], ["Pb", "1d", "1/3", "2/3", 0.5], ["Al", "1f", "2/3", "1/3", 0.5], ["Cl", "6l", 0.3949, 0.0582, 0.7195]], "relaxed_in": "r²SCAN+rVV10", "starting_structure": "a calculated one from the Alexandria database"}, "ground_state": {"method": "r²SCAN+rVV10", "program": "dft", "energy_above_hull_meV_per_atom": 91, "magnetic_order": "none"}, "notes_on_the_results": {"notes": ["Without the coupling, the conduction edge at A has three levels within 1.34 eV. With it, the second pair of levels there lies 1.52 eV higher than the first, and the third 2.30 eV higher. The closest fit to one threefold level has a split-off energy of 1.51 eV. That doesn't count as a value, since levels so far apart may be unrelated, and fit by chance.", "Without the coupling, the valence edge isn't a threefold level that lies clear of the other bands, so it gets no split-off energy.", "Spins at the valence edge: the band's two branches lie 30 meV apart, with their spins along [0 0 1]. The edge is a valley away from the k-points at which time reversal makes them meet, so it has no linear coefficient. Of such points the band comes nearest to the edge at L, 99 meV lower, near which its branches part by 2αk, with α of 0.10 eV Å roughly along [0 3 1], 0.05 along [2 1 0], and next to nothing at right angles to both.", "Spins at the conduction edge: the band's two branches lie within 1 meV of each other. Near A they part by 2αk, with a linear coefficient α of 0.08 eV Å across [0 0 1] and 0.06 along it. The spins point towards the point or away from it, in a radial pattern, one way where k lies along [0 0 1] and the other way where it lies across that. Their component along any one axis makes up at most 46% of their squared length, with each direction of k weighted by its splitting squared. But the spin–orbit field that splits the branches keeps less to one axis than the spins do, since they follow it more fully along some axes than along others. The field's share, which is the largest α² over the sum of α² along α's three principal axes, is 39%, and counts as the overall share. Rashba's pattern makes up 0% of the spins' squared length, with the same weights."]}, "run_times": {"this_property": ["r²SCAN single point, 2 runs (9 atoms): 11 s (150 k-points) and 18 s (4×4×4 k-mesh) on 4 vCPUs (Intel Xeon).", "r²SCAN single point with band energies, 2 runs (9 atoms, 4×4×4 k-mesh): 9 s (bands at 16 k-points) and 13 s (bands at 49 k-points) on 4 vCPUs (Intel Xeon).", "r²SCAN+SOC single point with band energies (9 atoms, 4×4×4 k-mesh, with a search for the band edges over many further k-points): 27 s on 16 vCPUs (Intel Xeon).", "Together these used 11 vCPU-minutes."]}}